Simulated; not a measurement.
{"subject": "Segregation of Mg in place of Si to the coincidence interface of tetragonal WSi2(110) with Ti-terminated TiN(111)", "series": ["Guests in place of Si at the coincidence interface of tetragonal WSi2(110) with Ti-terminated TiN(111), in which the guest changes", "Mg in place of Si at the interfaces of WSi2 (C11b), in which the other material or the faces that meet changes"], "method": "Plane-wave PAW r²SCAN, at a cutoff of 510 eV, with no spin–orbit coupling, zero-point energy or entropy. The periodic cell has 135 sites and one guest for every 0.71 nm² of the interface, 9.0 Å from its images. Its size is fixed, and its second interface, whose atoms are held, is 13.6 Å away across the WSi2. The learned potential PET-MAD proposed forms at the interface from 63 starts. r²SCAN relaxed 8 of those forms, mostly the likeliest to be lowest. The perfect crystal, in a cell of 81 sites, was searched likewise. Throughout, the perfect crystal included, the guest replaces one Si atom. It may prefer another sort of site, which isn't compared here. A guest beside a vacancy wasn't tried, and a large one may lie lower there. Nor was it tried on the sites of the TiN or inside that, where it may lie lower. Relaxations ran to 0.015 eV/Å, looser than the program's default, on 6 k-points with a Gaussian smearing of 0.25 eV. Each energy is a single point on 35 k-points, at a smearing of 0.15 eV, with a search for lower electronic states, extrapolated to no smearing. In those the program solves a few k-points and interpolates to the rest, which isn't its default, and the search's trials take a coarser mesh. The other cells' meshes are about as dense. The other methods are such single points on r²SCAN's lowest structures, scaled to their own volume of WSi2: PBEsol (480 eV, lengths × 0.9988) and RPBE (480 eV, lengths × 1.011). Neighbours are an element's atoms up to 1.25 times as far as its nearest. A segregation energy is a form's energy less that of the guest's lowest form in the perfect crystal, so a negative one means that the interface binds it. The perfect crystal's lowest form was also relaxed in r²SCAN in a cell of 432 sites. That changes its lowest energy by -0.25 eV in r²SCAN, -0.20 eV in PBEsol and -0.20 eV in RPBE, and the segregation energies count from there. Whether the guest would dissolve or precipitate isn't tested.", "known_errors": "In our tests on 6 cases at interfaces, twice the area moved the lowest segregation energy by 0.04 eV on average (8% of the mean size, and at most 0.11 eV), and the change in the work of separation by 0.07 eV on average (8% of the mean size, and at most 0.18 eV). Harder searches on other potentials found a form over 0.05 eV lower, in the bulk or at the interface, in none of 20 random cases, and on the faces in 4 of 20. None of those tests had a compound wire or SiO2. In MoSi2 and WSi2 a defect's energy can converge slowly with the cell's size. So a weak binding's sign may differ at a lower coverage. ", "lab_check": "Too few measurements could be compared to pass or fail our segregation energies at interfaces. Against the only one, a loosely measured enthalpy at Al's interface with Al₂O₃, r²SCAN bound the guest too weakly, by 57% of the measured size.", "clean_interface": {"method": "r²SCAN", "surface_cells_of_wire_and_partner": [4, 9], "angle_between_their_shortest_lattice_vectors_deg": 0.2, "wire_strain_percent": 0, "partner_principal_strains_percent": [1.2, 0.4], "wire_thickness_A": 13.6, "partner_thickness_A": 9.6, "wire_atoms_in_a_full_layer": 12, "wire_atoms_added_at_the_interface": 0, "wires_outer_layers": [{"atoms": 12, "spacing_from_the_partners_first_layer_A": 2.34}], "pairs_across_the_interface": {"Si-N": {"shortest_A": 3.49}, "Si-Ti": {"shortest_A": 2.46, "within_3.25_A": {"pairs_per_nm2": 19.7, "mean_A": 2.66}}, "W-N": {"shortest_A": 3.62}, "W-Ti": {"shortest_A": 2.55, "within_3.86_A": {"pairs_per_nm2": 26.8, "mean_A": 3.32}}}, "work_of_separation_J_m2": 4.49, "work_of_parting_one_layer_within_the_wire_J_m2": 4.3, "found_by": "learned potentials' searches over translations and the number of the wire's formula units, with the lowest forms relaxed in r²SCAN. The orientation and termination were chosen, and the interface was kept sharp."}, "in_the_perfect_crystal": [{"form": "in place of Si", "r²SCAN": {"site_without_the_guest": {"neighbours": "9 Si at a mean 2.88 Å and 5 W at a mean 2.61 Å", "Voronoi_volume_A3": 13.4}, "guest_to_neighbours_A": {"Si": [2.58, 2.62, 2.62, 2.62, 2.62, 3.17, 3.17, 3.17, 3.17], "W": [2.66, 2.71, 2.71, 2.71, 2.71]}, "guest_Voronoi_volume_A3": 13.9, "largest_move_of_the_host_A": 0.08, "guest_Bader_charge_e": 1.58, "guest_Hirshfeld_moment_muB": 0.0}, "PBEsol": {"guest_Hirshfeld_moment_muB": 0.0}, "RPBE": {"guest_Hirshfeld_moment_muB": 0.0}}], "at_the_interface": [{"form": "in place of Si, 1.1 Å from the plane", "such_places_per_nm2": 2.82, "r²SCAN": {"site_without_the_guest": {"neighbours": "4 W at a mean 2.62 Å, 4 Si at a mean 2.64 Å, 2 Ti at a mean 2.71 Å and 3 N at a mean 3.94 Å", "Voronoi_volume_A3": 14.2}, "guest_to_neighbours_A": {"Si": [2.58, 2.63, 2.64, 2.67, 3.16], "W": [2.68, 2.71, 2.73, 2.76], "Ti": [2.77, 2.8, 3.43], "N": [3.51, 4.15, 4.16]}, "guest_Voronoi_volume_A3": 14.9, "largest_move_of_the_host_A": 0.15, "guest_Bader_charge_e": 1.56, "guest_Hirshfeld_moment_muB": 0.0, "segregation_energy_eV": 0.13}, "PBEsol": {"guest_Hirshfeld_moment_muB": 0.0}, "RPBE": {"guest_Hirshfeld_moment_muB": 0.0}}, {"form": "in place of Si, 1.1 Å from the plane", "such_places_per_nm2": 2.82, "r²SCAN": {"site_without_the_guest": {"neighbours": "4 Si at a mean 2.63 Å, 4 W at a mean 2.64 Å and 3 Ti at a mean 2.90 Å", "Voronoi_volume_A3": 14.2}, "guest_to_neighbours_A": {"Si": [2.57, 2.61, 2.63, 2.67, 3.19], "W": [2.67, 2.7, 2.75, 2.76], "Ti": [2.76, 2.79, 3.41]}, "guest_Voronoi_volume_A3": 14.9, "largest_move_of_the_host_A": 0.15, "guest_Bader_charge_e": 1.56, "guest_Hirshfeld_moment_muB": 0.0, "segregation_energy_eV": 0.17}}, {"form": "in place of Si, 1.1 Å from the plane", "such_places_per_nm2": 1.41, "r²SCAN": {"site_without_the_guest": {"neighbours": "4 Si at a mean 2.66 Å, 4 W at a mean 2.63 Å, 3 Ti at a mean 2.89 Å and 3 N at a mean 3.89 Å", "Voronoi_volume_A3": 14.3}, "guest_to_neighbours_A": {"Si": [2.59, 2.64, 2.64, 2.65, 3.22, 3.22], "W": [2.7, 2.7, 2.72, 2.78], "Ti": [2.78, 2.78, 3.41], "N": [3.55, 4.13, 4.14]}, "guest_Voronoi_volume_A3": 14.9, "largest_move_of_the_host_A": 0.15, "guest_Bader_charge_e": 1.56, "guest_Hirshfeld_moment_muB": 0.0, "segregation_energy_eV": 0.19}}, {"form": "in place of Si, 1.1 Å from the plane (the roomiest site)", "such_places_per_nm2": 1.41, "r²SCAN": {"site_without_the_guest": {"neighbours": "4 W at a mean 2.63 Å, 6 Si at a mean 2.85 Å, 3 Ti at a mean 2.92 Å and 3 N at a mean 3.95 Å", "Voronoi_volume_A3": 14.3}, "guest_to_neighbours_A": {"Si": [2.61, 2.63, 2.66, 2.66, 3.21, 3.21], "W": [2.7, 2.7, 2.7, 2.78], "Ti": [2.78, 2.78, 3.41], "N": [3.52, 4.16, 4.16]}, "guest_Voronoi_volume_A3": 15.0, "largest_move_of_the_host_A": 0.14, "guest_Bader_charge_e": 1.56, "guest_Hirshfeld_moment_muB": 0.0, "segregation_energy_eV": 0.19}}, {"form": "in place of Si, 3.4 Å from the plane", "such_places_per_nm2": 1.41, "r²SCAN": {"site_without_the_guest": {"neighbours": "5 W at a mean 2.61 Å and 5 Si at a mean 2.64 Å", "Voronoi_volume_A3": 13.6}, "guest_to_neighbours_A": {"Si": [2.58, 2.61, 2.61, 2.66, 2.67, 3.18, 3.18, 3.21, 3.22], "W": [2.64, 2.68, 2.71, 2.71, 2.76]}, "guest_Voronoi_volume_A3": 14.1, "largest_move_of_the_host_A": 0.11, "guest_Bader_charge_e": 1.58, "guest_Hirshfeld_moment_muB": 0.0, "segregation_energy_eV": 0.35}}, {"form": "in place of Si, 3.4 Å from the plane", "such_places_per_nm2": 1.41, "r²SCAN": {"site_without_the_guest": {"neighbours": "5 W at a mean 2.61 Å and 5 Si at a mean 2.63 Å", "Voronoi_volume_A3": 13.6}, "guest_to_neighbours_A": {"Si": [2.58, 2.61, 2.61, 2.64, 2.66, 3.2, 3.2], "W": [2.64, 2.69, 2.7, 2.7, 2.74]}, "guest_Voronoi_volume_A3": 14.0, "largest_move_of_the_host_A": 0.1, "guest_Bader_charge_e": 1.58, "guest_Hirshfeld_moment_muB": 0.0, "segregation_energy_eV": 0.38}}, {"form": "in place of Si, 1.4 Å from the plane (the tightest site)", "such_places_per_nm2": 1.41, "r²SCAN": {"site_without_the_guest": {"neighbours": "1 Ti at a mean 2.46 Å, 4 W at a mean 2.58 Å and 6 Si at a mean 2.71 Å", "Voronoi_volume_A3": 13.0}, "guest_to_neighbours_A": {"Si": [2.51, 2.56, 2.57, 2.57, 3.02, 3.02], "Ti": [2.57], "W": [2.58, 2.67, 2.73, 2.73]}, "guest_Voronoi_volume_A3": 13.9, "largest_move_of_the_host_A": 0.13, "guest_Bader_charge_e": 1.53, "guest_Hirshfeld_moment_muB": 0.0, "segregation_energy_eV": 0.61}}], "lowest_form": {"segregation_energy_eV": {"r²SCAN": 0.13, "PBEsol": 0.09, "RPBE": 0.12}, "agreement": "The methods agree on the sign. In r²SCAN, PBEsol and RPBE the guest prefers the bulk. They span 0.04 eV, or 31% of the largest."}, "cohesion": {"method": "The cell is parted between its two materials by 13 Å of vacuum, with a dipole correction, and relaxed. The change in the work of separation is the guest's energy on the faces less that in its lowest form at the interface (Rice and Wang's measure), so a positive one strengthens it and a negative one embrittles it. This is ideal brittle parting, with no plasticity, and it matters only as far as the guest gathers there. r²SCAN relaxed 5 of the potential's forms on the faces. The two materials stay joined at the cell's second interface.", "lab_check": "This sort missed its lab check, of the sign of a guest's effect on adhesion. With the guest in the lowest form that counted on either face, r²SCAN (in some cases r²SCAN+rVV10) had the right sign in 12 of 13 cases where it lowers a measured adhesion, and in 6 of 11 where it raises one (3 of 11 before we found values on oxides' faces unsound, and stopped counting them). With the guest kept on the wire's face those were 9 of 13 and 9 of 11. Most of the measurements are loose, and a bare face can be far more reactive than a real one.", "doubts": ["Some of these results are doubtful; see the notes after them."], "with_the_guest_on_the_face_of_the_wire": {"form": "in place of Si, 0.7 Å beyond the outermost plane of the face of WSi2", "r²SCAN": {"site_without_the_guest": {"neighbours": "4 Si at a mean 2.62 Å and 4 W at a mean 2.62 Å"}, "guest_off_that_site_A": 0.72, "guest_to_neighbours_A": {"Si": [2.61, 2.73, 2.73, 3.2], "W": [2.81, 2.85, 2.85, 3.34]}, "largest_move_of_the_host_A": 0.12, "guest_Bader_charge_e": 1.55, "guest_Hirshfeld_moment_muB": 0.1, "change_in_work_function_eV": -0.14, "segregation_energy_eV": -0.9}, "PBEsol": {"guest_Hirshfeld_moment_muB": 0.0}, "RPBE": {"guest_Hirshfeld_moment_muB": 0.0}, "change_in_work_of_separation_eV_per_guest": {"r²SCAN": -1.03, "PBEsol": -1.03, "RPBE": -1.0}, "at_this_coverage": {"r²SCAN": {"J_m2": -0.23, "percent_of_the_clean_work": -5.2}}, "agreement": "The methods agree on the sign. In r²SCAN, PBEsol and RPBE it lowers the work of separation of the interface. They span 0.03 eV, or 3% of the largest."}, "with_the_guest_on_the_face_of_the_other_material": {"form": "2.3 Å beyond the outermost plane of the face of TiN, with one Si site left empty on the other face", "r²SCAN": {"site_without_the_guest": {"neighbours": "4 Si at a mean 2.62 Å and 4 W at a mean 2.62 Å"}, "guest_to_neighbours_A": {"Ti": [2.87, 2.88, 2.9], "N": [3.41]}, "largest_move_of_the_host_A": 0.07, "guest_Bader_charge_e": 0.41, "guest_Hirshfeld_moment_muB": 0.1, "change_in_work_function_eV": -0.99, "segregation_energy_eV": -0.06}, "PBEsol": {"guest_Hirshfeld_moment_muB": 0.01}, "RPBE": {"guest_Hirshfeld_moment_muB": 0.02}, "change_in_work_of_separation_eV_per_guest": {"r²SCAN": -0.19, "PBEsol": -0.13, "RPBE": -0.26}, "at_this_coverage": {"r²SCAN": {"J_m2": -0.04, "percent_of_the_clean_work": -1.0}}, "agreement": "The methods agree on the sign. In r²SCAN, PBEsol and RPBE it lowers the work of this parting, which isn't the easiest. They span 0.13 eV, or 50% of the largest."}, "notes_on_the_results": {"doubts": ["In r²SCAN, PBEsol and RPBE, on the faces, the cell without the guest is magnetic, and the guest can change its moments.", "The clean WSi2 parts more easily within itself, so this isn't where the joint would break, and its own atoms may also gain by staying on the other face."]}}, "structure": {"about": "The lowest form at the interface, relaxed in r²SCAN, in Å, from the guest outwards. The interface is normal to z.", "cell": [[9.029, 0.0, 0.0], [4.46, 7.851, 0.0], [1.113, 0.648, 23.214]], "atoms": "Mg 0.00 0.00 0.00; Si 2.28 1.21 0.04; Si -2.33 1.23 0.06; Si 0.04 -2.62 -0.30; Si -1.12 -0.68 -2.33; W -2.30 -1.36 -0.12; W 2.34 -1.37 -0.13; W -0.01 2.73 -0.06; W 1.16 0.66 -2.41; Ti -1.54 -0.04 2.30; Ti 1.56 -0.05 2.33; Si -1.11 1.93 -2.24; Si 1.16 -1.95 -2.37; Ti 0.01 -2.65 2.17; N 0.01 -0.91 3.39; Ti -0.01 2.54 2.49; Si 1.11 3.25 -2.30; N 1.52 1.69 3.47; N -1.54 1.69 3.47; W -3.37 0.65 -2.38; Si 3.39 -0.69 -2.40; W -1.10 -3.31 -2.38; Si -2.19 -3.92 -0.02; Ti 2.97 2.58 2.24; Si 2.28 -3.91 -0.01; Si -4.53 -0.04 -0.31; Si 3.38 1.95 -2.34; Si -3.37 -1.99 -2.35; Si 0.01 -0.01 -4.61; Ti -3.01 -2.70 2.24; N -3.01 -0.92 3.41; N 3.04 -0.92 3.42; Ti 3.05 -2.69 2.28; Ti -0.01 0.80 4.66; Ti 4.53 -0.04 2.16; N -1.48 -3.54 3.39; Ti -1.48 -1.80 4.56; N 1.53 -3.53 3.39; Ti 1.51 -1.80 4.57; Si -4.51 -2.57 0.01; W 4.50 2.61 -0.12; Si 2.25 1.29 -4.61; Si -2.25 1.29 -4.61; W -0.01 2.60 -4.63; W -2.24 -1.33 -4.63; Si 0.02 -2.65 -4.63; W 2.28 -1.34 -4.65; Ti -3.01 0.84 4.62; Ti 3.01 0.83 4.63; N 4.50 1.70 3.40; Ti 1.50 3.45 4.65; Ti -1.55 3.44 4.65; N -1.52 -0.05 5.86; N 1.53 -0.05 5.86; N 0.02 -2.67 5.82; N -0.01 2.57 5.90; Si -4.49 -0.02 -4.62; Si -2.22 -3.95 -4.63; N -4.49 -3.53 3.46; Ti -4.50 -1.80 4.62; Si 5.64 3.25 -2.34; Ti 6.02 2.58 2.26; W -5.62 -3.29 -2.38; Si -4.49 -2.65 -4.62; W 4.51 2.59 -4.64; W 1.13 0.62 -6.90; Si -1.12 -0.69 -6.90; N 3.00 2.56 5.86; N -3.00 -2.65 5.86; N 3.04 -2.65 5.86; Ti 0.01 -0.90 7.06; Si -1.12 1.94 -6.88; Si 1.15 -1.99 -6.89; Ti 4.49 3.45 4.56; N 4.52 -0.05 5.86; Ti -1.51 1.70 7.14; Ti 1.49 1.70 7.15; Si 1.11 3.24 -6.88; W -3.38 0.63 -6.88; Si 3.39 -0.69 -6.88; W -1.10 -3.30 -6.90; Ti -3.00 -0.92 7.10; Ti 3.01 -0.92 7.11; Si -3.35 -1.99 -6.90; Si 3.39 1.95 -6.90; Ti -1.50 -3.55 7.06; Ti 1.55 -3.54 7.06; N 0.00 0.83 8.32; N 1.53 -1.78 8.25; Ti 4.51 1.71 7.10; N -1.51 -1.78 8.26; N 5.99 2.56 5.86; N -3.02 0.83 8.32; N 3.01 0.83 8.32; Si -6.72 -3.95 -4.61; N 1.49 3.45 8.31; N -1.53 3.45 8.32; Ti -4.49 -3.54 7.15; Si 0.01 -0.04 -9.17; Si 5.62 3.24 -6.90; Si -2.27 1.27 -9.12; W -5.61 -3.30 -6.90; W 0.01 2.59 -9.14; W 2.26 -1.35 -9.14; Si 2.26 1.28 -9.18; W -2.24 -1.35 -9.17; Ti -1.50 -0.06 9.43; Ti 1.49 -0.07 9.46; Ti 0.02 -2.66 9.22; Si 0.02 -2.65 -9.22; N -4.50 -1.79 8.32; Ti 0.00 2.59 9.52; N 4.49 3.43 8.26; Si -4.49 -0.02 -9.11; Si -2.21 -3.95 -9.21; Ti 3.00 2.60 9.47; Ti -2.96 -2.66 9.47; Ti 3.00 -2.66 9.46; W 4.50 2.59 -9.17; Si -4.48 -2.65 -9.17; Ti 4.50 -0.05 9.55; Si -1.15 1.91 -11.22; W 1.13 0.62 -11.38; Ti 5.99 2.59 9.43; Si -1.14 -0.67 -11.51; Si 3.42 -0.68 -11.20; Si 1.21 -1.97 -11.53; W -3.37 0.62 -11.36; W -1.10 -3.31 -11.44; Si 1.09 3.22 -11.50; Si -6.74 -3.96 -9.17; Si 3.41 1.86 -11.53; Si -3.40 -1.94 -11.53; W -5.61 -3.32 -11.38; Si 5.64 3.20 -11.51"}, "run_times": ["relaxations with the learned potential PET-MAD, which propose the guest's sites, 3 runs (81 to 135 atoms): 58 to 140 s each on 16 vCPUs (AMD EPYC, Intel Xeon).", "r²SCAN relaxation, 13 runs (81 to 135 atoms): 35 to 772 s each on 8 vCPUs (AMD EPYC, AMD EPYC 9755, Intel Xeon, Intel Xeon 6975P-C, Intel Xeon Platinum 8259CL).", "r²SCAN single point, with a search for lower electronic states, in the DFT code, 4 runs (81 atoms): 169 to 464 s each on 8 vCPUs (AMD EPYC, AMD EPYC 9755).", "PBEsol stresses of the perfect crystal, for its lattice, in the DFT code (3 atoms): 22 s on 16 vCPUs (AMD EPYC).", "PBEsol single point, with a search for lower electronic states, in the DFT code, 4 runs (81 atoms): 83 to 263 s each on 8 vCPUs (AMD EPYC, AMD EPYC 9755, Intel Xeon).", "RPBE stresses of the perfect crystal, for its lattice, in the DFT code (3 atoms): 25 s on 16 vCPUs (AMD EPYC).", "RPBE single point, with a search for lower electronic states, in the DFT code, 4 runs (81 atoms): 103 to 252 s each on 8 vCPUs (AMD EPYC, AMD EPYC 9755).", "r²SCAN single point, with a search for lower electronic states, in the DFT code (135 atoms): 604 s on 16 vCPUs (AMD EPYC).", "r²SCAN single point, with a search for lower electronic states, in the DFT code, 11 runs (135 to 432 atoms): 37 to 160 s each on one H100.", "PBEsol single point, with a search for lower electronic states, in the DFT code, 5 runs (135 to 432 atoms): 23 to 62 s each on one H100.", "PBEsol single point, with a search for lower electronic states, in the DFT code (135 atoms): 356 s on 16 vCPUs (AMD EPYC).", "RPBE single point, with a search for lower electronic states, in the DFT code, 5 runs (135 to 432 atoms): 22 to 68 s each on one H100.", "RPBE single point, with a search for lower electronic states, in the DFT code (135 atoms): 429 s on 16 vCPUs (AMD EPYC).", "r²SCAN relaxation (135 atoms): 2,493 s on 16 vCPUs (AMD EPYC).", "r²SCAN relaxation, 7 runs (135 to 432 atoms): 12 to 61 s each on one H100.", "r²SCAN single point, with a search for lower electronic states, in the DFT code (135 atoms): 134 s on one H200.", "PBEsol single point, with a search for lower electronic states, in the DFT code (135 atoms): 50 s on one H200.", "RPBE single point, with a search for lower electronic states, in the DFT code (135 atoms): 58 s on one H200."]}